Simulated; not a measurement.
{"formula": "Pt2MnIn", "space_group": "Pmmn", "property": "magnetocrystalline anisotropy and orbital moments", "method": {"name": "r²SCAN with spin–orbit coupling, in the projected form, by second variation, summed by tetrahedra", "program": "dft", "known_error": "On 20 ferromagnetic metals in our tests, given their measured structures and orders, it had the measured easy direction for 16 and the anisotropy constant within a factor of two for 10, but another order can reverse its sign. r²SCAN has no unique form for spins that can tilt. On 60 random magnets with small cells, in the DFT code but with smearing, older PAW data and coarser k-meshes, the spin–orbit part in its multicollinear form, which we trust less, differed from the projected form's by a median of 21%, and had the other sign for 6. In the projected form, second variation came within 10% of self-consistent runs for 56 of the 58 of those that had both."}, "notes": ["In the calculated order, spins are opposed in half of the Mn–Mn pairs at 4.28 Å and in half at 4.59 Å. The real crystal's pattern can be another.", "With so heavy an element, second variation can be a third off a self-consistent result.", "The anisotropy is for 0 K, and includes the dipolar energy. We haven't tested the orbital moments against measurements.", "The remaining notes are on the crystal's structure and ground state.", "r²SCAN can give a metal moments that are too large, or that the real one lacks, and can choose the wrong order."], "caution": "The crystal's structure or ground state is in some doubt; see the notes after the results.", "structure": {"origin_choice": 2, "cell": {"a": 4.698, "b": 5.792, "c": 4.787}, "sites": [["Pt", "4e", 0.25, 0.5001, 0.2079], ["Mn", "2a", 0.25, 0.25, 0.7203], ["In", "2b", 0.25, 0.75, 0.7061]], "relaxed_in": "r²SCAN", "starting_structure": "a calculated one from the Alexandria database"}, "values": {"anisotropy_constant_MJ_per_m3": 4.42, "anisotropy_energy_meV_per_magnetic_atom": 1.8, "easy_axis": "[−0.01 1 0]", "hard_axis": "[1 0.01 0]", "direction_is_clear_of_the_k_point_error": true, "orbital_moments_μB": {"spins along [−0.01 1 0]": {"Mn": 0.017}, "spins along c": {"Mn": 0.032}}}, "ground_state": {"method": "r²SCAN", "program": "dft", "energy_above_hull_meV_per_atom": 70, "magnetic_order": "antiferromagnetic", "kind_of_order_is_decided_in_this_method": false}, "notes_on_the_results": {"notes": ["Spin–orbit coupling is added to the collinear state by second variation. In r²SCAN the spin moments within atomic spheres are Mn ±4.15 μB.", "The easiest direction is [−0.01 1 0]. Spins along c cost 1.80 meV per magnetic atom more, and along [1 0.01 0], the hardest, 1.89. The barrier between the first two is K = 4.42 MJ/m³, to within about 0.10 from the k-points and how they are summed. The order has less symmetry than the crystal, and these directions are for one of its domains.", "In meV per magnetic atom, the energy along c less that along [−0.01 1 0] is made of +1.75 from spin–orbit coupling in second variation with smearing, +0.03 from removing the smearing and +0.01 from the dipolar fields between the atoms (without a sample's shape). Half the change in each element's spin–orbit energy is Pt +1.71, Mn −0.07, In −0.08. That splits what two elements cause together equally between them, and would add up to the first part if second order were exact.", "Orbital moments are means over a site's atoms, projected on orthogonalised (Löwdin) atomic orbitals, in second variation, and positive where parallel to the atom's spin.", "The dipolar part is summed over the spin density of the run without spin–orbit coupling. It leaves out each atom's field on itself, taking an atom to be all the points that lie nearest to it.", "In its projected form, r²SCAN sees the spin density only along the direction that is being tested, so a tilt of the spins away from that direction has no exchange field.", "The finest k-mesh has 1,152 points. The directions' energies are summed on it by tetrahedra, which have no smearing but converge more slowly with the k-mesh. The density, the spin and orbital moments and the elements' shares have a Gaussian smearing of 0.1 eV. The PAW data and the cutoff, of 627 eV, are the defaults of the DFT code.", "The remaining notes are on the crystal's structure and ground state.", "The magnetic order is undecided, since the lowest states are too close to rank with confidence."]}, "run_times": {"this_property": ["r²SCAN single point (16 atoms, 144 k-points, spin-polarised): 1.8 min on 8 vCPUs (Intel Xeon).", "NumPy and SciPy, dipolar sum over the spin density: 13 s on 8 vCPUs (Intel Xeon).", "r²SCAN single point with force-theorem magnetic anisotropy, continued from the converged state (16 atoms, 144 k-points, 1,152-point k-mesh for the non-self-consistent bands, spin-polarised): 31 min on 8 vCPUs (Intel Xeon).", "Together these used 4.4 vCPU-hours."]}}